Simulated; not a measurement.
{"formula": "C10H20N2O3", "space_group": "P1", "property": "refractive index and optical absorption", "method": {"name": "r²SCAN+rVV10 by independent particles, moved to HSE06's gap, without excitons, local fields, phonons or spin–orbit coupling", "program": "dft", "known_error": "In our tests on three crystals of molecules or rare-gas atoms the refractive index was 6 to 9% too high, partly because their relaxed cells are denser than the measured ones."}, "notes": ["The onsets rest on HSE06's gap, which is too narrow in such crystals, and leave out excitons, which lower a real edge and so take back much of that error, or reverse it. In our two tests, that gap lay 0.3 and 0.4 eV above the measured edge of absorption.", "Coordinates of k are in the reciprocal axes of the conventional cell.", "The remaining notes are on the crystal's structure and ground state.", "In a crystal of molecules, the gap in r²SCAN+rVV10 was typically 35 to 45% narrower than by G₀W₀ in our tests."], "caution": "The crystal's structure or ground state is in some doubt; see the notes after the results.", "structure": {"cell": {"a": 5.031, "b": 9.677, "c": 12.221, "alpha": 77.89, "beta": 83.01, "gamma": 89.89}, "sites": [["C", "1a", 0, 0, 0], ["C", "1a", 0.0669, 0.8418, 0.5535], ["C", "1a", 0.0453, 0.1072, 0.0698], ["C", "1a", 0.1921, 0.0618, 0.4157], ["C", "1a", 0.1979, 0.2955, 0.8978], ["C", "1a", 0.2061, 0.8364, 0.8893], ["C", "1a", 0.369, 0.1183, 0.489], ["C", "1a", 0.3486, 0.9919, 0.3285], ["C", "1a", 0.5209, 0.512, 0.3332], ["C", "1a", 0.5275, 0.678, 0.1418], ["C", "1a", 0.6684, 0.14, 0.7131], ["C", "1a", 0.6921, 0.5901, 0.7846], ["C", "1a", 0.6912, 0.5995, 0.2309], ["C", "1a", 0.7907, 0.5313, 0.5914], ["C", "1a", 0.849, 0.3781, 0.6347], ["C", "1a", 0.8044, 0.4125, 0.1262], ["C", "1a", 0.8677, 0.6235, 0.6717], ["C", "1a", 0.8724, 0.7037, 0.266], ["C", "1a", 1.0233, 0.18, 0.3599], ["C", "1a", 0.9985, 0.2573, 0.0038], ["H", "1a", 0.1477, 0.7297, 0.9371], ["H", "1a", 0.1513, 0.2541, 0.2956], ["H", "1a", 0.0613, 0.8707, 0.8301], ["H", "1a", 0.1683, 0.4027, 0.852], ["H", "1a", 0.1759, 0.2243, 0.8411], ["H", "1a", 0.2049, 0.3886, 0.0866], ["H", "1a", 0.2454, 0.1516, 0.5581], ["H", "1a", 0.2118, 0.9393, 0.2865], ["H", "1a", 0.2481, 0.1026, 0.0936], ["H", "1a", 0.4041, 0.8328, 0.8431], ["H", "1a", 0.4023, 0.2888, 0.9199], ["H", "1a", 0.4006, 0.9597, 0.9816], ["H", "1a", 0.4115, 0.5824, 0.381], ["H", "1a", 0.378, 0.4438, 0.3084], ["H", "1a", 0.513, 0.0414, 0.5214], ["H", "1a", 0.4784, 0.2119, 0.4386], ["H", "1a", 0.4374, 0.7686, 0.171], ["H", "1a", 0.3687, 0.6118, 0.1255], ["H", "1a", 0.4847, 0.915, 0.3677], ["H", "1a", 0.4635, 0.0731, 0.2647], ["H", "1a", 0.4511, 0.3239, 0.6528], ["H", "1a", 0.4723, 0.0878, 0.7264], ["H", "1a", 0.4827, 0.6118, 0.7732], ["H", "1a", 0.5801, 0.5466, 0.579], ["H", "1a", 0.6487, 0.4474, 0.3887], ["H", "1a", 0.6581, 0.7197, 0.0638], ["H", "1a", 0.6677, 0.8041, 0.5965], ["H", "1a", 0.7038, 0.4787, 0.8247], ["H", "1a", 0.7462, 0.1266, 0.7941], ["H", "1a", 0.7538, 0.6536, 0.8416], ["H", "1a", 0.7525, 0.7694, 0.3144], ["H", "1a", 0.8032, 0.0896, 0.6571], ["H", "1a", 0.9136, 0.5662, 0.5101], ["H", "1a", 0.7939, 0.2604, 0.9822], ["H", "1a", 0.8677, 0.1386, 0.3199], ["H", "1a", 0.9283, 0.2364, 0.4222], ["H", "1a", 1.0172, 0.648, 0.3177], ["H", "1a", 0.9816, 0.7717, 0.1916], ["H", "1a", 0.9019, 0.0834, 0.1462], ["H", "1a", 1.0773, 0.6054, 0.6837], ["O", "1a", 0.0815, 0.3395, 0.6447], ["O", "1a", 0.298, 0.802, 0.5567], ["O", "1a", 0.571, 0.3769, 0.1246], ["O", "1a", 0.7737, 0.9778, 0.9761], ["O", "1a", 0.8848, 0.5084, 0.1816], ["O", "1a", 0.9908, 0.9605, 0.4872], ["N", "1a", 0.2173, 0.935, 0.9629], ["N", "1a", 0.6384, 0.2882, 0.6635], ["N", "1a", 0.8502, 0.772, 0.6183], ["N", "1a", 1.0195, 0.3612, 0.0722]], "relaxed_in": "r²SCAN+rVV10", "starting_structure": "a measured one from the Crystallography Open Database"}, "values": {"refractive_index_at_long_wavelengths": 1.56, "electronic_permittivity": 2.44, "refractive_index_at_589_nm": 1.58, "refractive_index_at_589_nm_by_polarisation": {"at 15° from c": 1.53, "at 5° from b": 1.57, "nearly perpendicular to the bc plane": 1.62}, "birefringence_at_long_wavelengths": 0.087, "birefringence_at_589_nm": 0.093, "abbe_number": 60, "onset_of_direct_absorption_at_1_per_μm_eV": 6.56, "onset_above_band_gap_eV": 0.03, "onset_of_direct_absorption_at_10_per_μm_eV": 6.66, "direct_absorption_at_589_nm_per_μm": 0, "efficiency_of_an_ideal_solar_cell_0.5_μm_thick_by_direct_absorption_percent": 0.0}, "ground_state": {"method": "r²SCAN+rVV10", "program": "dft", "energy_above_hull_meV_per_atom": 94, "magnetic_order": "none"}, "notes_on_the_results": {"notes": ["Every transition is moved up by 1.16 eV, which makes the least direct gap 6.56 eV, as in HSE06. The band gap in HSE06 is 6.53 eV, and without phonons nothing is absorbed between the two.", "The transition across r²SCAN+rVV10's least direct gap, at the zone-boundary point k = (0, 0.5, 0.5), is weak: its Kane energy 2|p|²/m is 0.31 eV, as a mean over polarisations. The first transition at that point whose mean Kane energy is 1 eV or more lies 0.18 eV higher.", "Some polarisation reaches 1 per μm at 6.56 eV, and at 6.68 eV all of them do, a spread of 0.12 eV. The first polarisation lies at 37° from b and the last at 16° from c, 83° apart.", "Up to 14 eV, the mean ε₂, smoothed by 0.1 eV, has peaks of 1.3 at 6.9 eV and 1.2 at 8.9 eV.", "The remaining notes are on the crystal's structure and ground state.", "The crystal's relaxation moved far from the starting structure.", "Its volume ends 12% smaller and its cell's c ends 11% shorter than in the measured structure from which it began. The calculation leaves out thermal and zero-point expansion."]}, "run_times": {"this_property": ["HSE06 single point with band energies (70 atoms, 12 k-points, bands at 4 k-points): 33 s on 32 vCPUs (AMD EPYC).", "r²SCAN+rVV10 single point with independent-particle optics (70 atoms, 30 k-points, 240 bands, k·p interpolation between the k-points): 64 s on 16 vCPUs (AMD EPYC).", "r²SCAN+rVV10 single point with independent-particle optics (70 atoms, 30 k-points, 1 k-point for the optics, 106 empty bands): 55 s on 16 vCPUs (AMD EPYC).", "Together these used 49 vCPU-minutes."]}}